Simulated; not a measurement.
{"film": "amorphous InGaZnO₄", "defect": "an oxygen vacancy", "method": "Plane-wave PAW DFT in VASP 6.6.1, with the potentials In_d, Ga_d_GW, Zn, O and H, at 450 eV, in a periodic amorphous cell of about 72 metal atoms, made self-consistent at the one k-point (¼, ¼, ¼). Each run begins with a rough one in PBEsol, which in a charged cell gives a BRMIX warning, as it starts from neutral atoms. Every run is a single point at a structure that r²SCAN relaxed in our DFT code, in a cell that a learned potential had quenched. A defect's structure is a minimum from a search about one site. It needn't be the lowest there, nor its charge the stable one. The cell has one defect for about 100 O, and a uniform background cancels any charge. Its O are matched to the perfect film's by the least movement, which also names any vacant site, and a distance from the defect is from the nearest of that site and its H. The O K edge is the absorption of X-rays by one O's 1s electron, in the dipole approximation, as the mean of three polarisations. The cell is made self-consistent, without spin, with a whole 1s electron or half of one taken from that O and from the cell, in the meta-GGA r²SCAN or LAK. With that density held, the empty levels are found at four special k-points. A line's energy is its level, plus the cost in total energy of the whole hole in the same functional, plus one constant for each method, which puts crystalline ZnO's highest peak at 537.6 eV, the median of seven published spectra, which span 1.1 eV. Lines are Gaussians, 1 eV wide at half height, and there are no vibrations or excitations of a second electron. Everything is for 528 to 548 eV. The edge is where the cross-section first reaches 0.25 Mb, the mean energy is weighted by it, and a peak is a maximum that stands out by 3% of the highest. An initial-state shift is the depth of r²SCAN's 1s level with no hole, less the mean in the perfect cell. For that, the levels of the half of the atoms that lie furthest from the defect are aligned with the perfect cell's. The O is the hydroxyl's, or at a vacancy the one within 4 Å whose level the vacancy changes most, up or down. It's compared with the O at the same site of the perfect film. A film's spectrum would be the mean over all its O. In, Ga and Zn count as bonded to O within 2.65, 2.35 and 2.5 Å, and to H within 2.45, 2.2 and 2.25, and H to O within 1.3.", "film's_making": "The film is modelled by 8 cubic, periodic and stoichiometric cells of 168 atoms, with no surface and no hydrogen of their own. A learned potential cooled each from a melt, at 10 K/ps from 1,900 to 700 K, at no pressure. r²SCAN relaxed the cells to zero pressure, though a cube keeps a shear stress of about 1 GPa, and aged them: it put a vacancy (neutral, and +2) or a proton at each O, or a hydride beside each metal atom, relaxed, undid that and relaxed again, and kept any form that was over 0.04 eV lower with no O–O or metal–metal bond. A wider search can still find lower ones. A sputtered or ALD film isn't made so, and its structure may differ.", "known_errors": "At three sites in r²SCAN with a whole hole, a 3×3×3 mesh in place of the four k-points changed the cross-section by 1% on average, and moved the edge and peaks by at most 0.1 eV, though a faint peak can come or go. No larger cell was tried, and no second code has repeated a spectrum.", "lab_check": "Six measured peaks of crystalline β-Ga₂O₃, In₂O₃ and Mg(OH)₂ were compared with our nearest ones. On the scale that we had fixed beforehand, from the highest peaks of ZnO and MgO, r²SCAN's with a whole hole were 1.0 eV off on average, or 30% of the peaks' spacing, which misses our bar of 15%. That matched different peaks of MgO, so after seeing the spectra we set the scale here on ZnO alone. On it the miss is 0.5 eV (15%) with a whole hole in either functional, which is no fresh test. Half a hole does as well on the oxides, but gives no separate first peak in the hydroxide. The heights weren't checked, and we found no measured spectrum of a film like these or of a defect.", "series": "O K edges: oxygen vacancies in amorphous InGaZnO₄", "cell": {"name": "cell 5, site 152", "atoms_with_no_defect": "In24 Ga24 Zn24 O96", "side_Å": 12.84, "film's_density_g/cm³": 5.84}, "charge": "0", "metals_about_the_vacant_site_in_the_perfect_film": "InGaZn", "atoms_within_4_Å_of_the_defect_or_described_below,_by_their_numbers_in_this_cell,_xyz_in_Å": "the vacant site: 0.00 0.00 0.00; Ga 24: -1.48 -0.94 0.39; In 6: 1.01 -0.75 -1.71; Zn 63: 1.31 0.70 1.91; O 124: -2.57 -0.02 -1.01; O 150: -0.41 0.39 -2.74; O 110: -2.07 0.14 1.90; Ga 41: -1.56 1.51 -1.79; O 146: -0.31 -2.59 1.39; O 166: -0.05 2.24 2.01; O 86: 1.73 -2.42 -0.64; O 122: 2.02 1.45 -1.81; Ga 33: -1.85 1.98 1.69; O 149: 2.63 -0.87 1.75; O 155: -2.22 2.41 -0.14; O 139: 0.43 -0.44 3.28; Ga 39: 0.26 -3.44 -0.21; O 154: -1.36 -3.20 -1.14; O 115: 2.71 2.12 1.54; In 11: 1.38 -2.35 2.60; O 125: -0.59 3.10 -2.07; O 135: -3.00 -2.13 0.96", "about_this_form": ["In r²SCAN this form's highest filled level lies over the conduction edge or within 0.3 eV of it, so in a larger cell the band may take its electrons."], "O": "atom 166", "is": "the most changed O within 4 Å", "neighbours_(and_how_many_O_each_metal_has)": "Ga at 1.85 Å (4 O), Zn at 2.05 Å (4 O), Zn at 2.13 Å (5 O), In at 2.15 Å (5 O)", "from_the_defect_Å": 3.01, "in_the_perfect_film": "Ga at 1.83 Å (4 O), Zn at 2.06 Å (5 O), In at 2.12 Å (5 O), Zn at 2.14 Å (5 O)", "moved_from_there_Å": 0.09, "initial-state_shift_in_r²SCAN_eV": 0.38, "of_which_the_change_from_the_perfect_film_eV": 0.26, "absorption_in_the_perfect_film": {"cross-section_in_Mb_at_every_0.5_eV_from_528_eV": {"r²SCAN, whole hole": "0.00 0.00 0.00 0.00 0.00 0.00 0.01 0.04 0.11 0.23 0.42 0.67 0.85 0.97 1.18 1.37 1.17 0.83 0.71 0.73 0.72 0.68 0.64 0.62 0.62 0.62 0.57 0.49 0.44 0.39 0.37 0.39 0.41 0.39 0.37 0.36 0.33 0.28 0.26 0.28 0.29", "r²SCAN, half a hole": "0.00 0.00 0.00 0.00 0.00 0.01 0.04 0.08 0.14 0.23 0.35 0.54 0.70 0.83 1.10 1.44 1.31 1.01 0.94 0.93 0.90 0.84 0.79 0.80 0.83 0.85 0.77 0.67 0.56 0.49 0.49 0.51 0.50 0.47 0.46 0.43 0.37 0.33 0.32 0.33 0.33", "LAK, whole hole": "0.00 0.00 0.00 0.00 0.00 0.00 0.02 0.05 0.12 0.25 0.44 0.67 0.84 1.00 1.22 1.33 1.08 0.76 0.67 0.69 0.68 0.65 0.61 0.60 0.60 0.60 0.55 0.47 0.42 0.38 0.36 0.37 0.40 0.38 0.37 0.35 0.32 0.27 0.26 0.27 0.29"}, "peaks_in_eV_(and_Mb)": {"r²SCAN, whole hole": "535.5 (1.37), 544.0 (0.41)", "r²SCAN, half a hole": "535.6 (1.46), 540.4 (0.85)", "LAK, whole hole": "535.4 (1.33), 544.0 (0.40)"}, "edge_eV": {"r²SCAN, whole hole": 532.55, "r²SCAN, half a hole": 532.59, "LAK, whole hole": 532.51}, "mean_energy_eV": {"r²SCAN, whole hole": 538.63, "r²SCAN, half a hole": 538.99, "LAK, whole hole": 538.58}}, "absorption_with_the_defect": {"cross-section_in_Mb_at_every_0.5_eV_from_528_eV": {"r²SCAN, whole hole": "0.00 0.00 0.00 0.00 0.00 0.00 0.01 0.05 0.12 0.24 0.48 0.87 1.15 1.07 1.02 1.07 0.99 0.77 0.66 0.70 0.74 0.71 0.62 0.53 0.52 0.54 0.57 0.57 0.53 0.47 0.42 0.41 0.45 0.44 0.36 0.32 0.31 0.29 0.27 0.28 0.31", "r²SCAN, half a hole": "0.00 0.00 0.00 0.00 0.00 0.01 0.04 0.09 0.15 0.26 0.48 0.79 0.96 0.96 1.06 1.22 1.14 0.93 0.86 0.91 0.95 0.86 0.71 0.66 0.67 0.71 0.74 0.73 0.66 0.57 0.53 0.57 0.59 0.50 0.43 0.39 0.36 0.32 0.32 0.34 0.34", "LAK, whole hole": "0.00 0.00 0.00 0.00 0.00 0.00 0.01 0.05 0.13 0.27 0.52 0.90 1.12 1.03 1.01 1.06 0.94 0.71 0.62 0.66 0.70 0.68 0.60 0.51 0.50 0.52 0.55 0.56 0.52 0.46 0.41 0.40 0.44 0.43 0.36 0.32 0.30 0.28 0.27 0.28 0.30"}, "peaks_in_eV_(and_Mb)": {"r²SCAN, whole hole": "534.1 (1.15), 535.5 (1.08), 538.0 (0.74), 541.2 (0.57), 544.2 (0.46)", "r²SCAN, half a hole": "535.6 (1.23), 537.9 (0.95), 541.1 (0.74), 543.8 (0.60)", "LAK, whole hole": "534.0 (1.12), 535.4 (1.06), 538.1 (0.70), 541.3 (0.56), 544.2 (0.45)"}, "edge_eV": {"r²SCAN, whole hole": 532.52, "r²SCAN, half a hole": 532.45, "LAK, whole hole": 532.45}, "mean_energy_eV": {"r²SCAN, whole hole": 538.63, "r²SCAN, half a hole": 538.91, "LAK, whole hole": 538.59}}, "change_from_the_perfect_film_eV": {"edge": {"r²SCAN, whole hole": -0.04, "r²SCAN, half a hole": -0.14, "LAK, whole hole": -0.06}, "mean energy": {"r²SCAN, whole hole": 0.0, "r²SCAN, half a hole": -0.08, "LAK, whole hole": 0.01}}, "run_times": ["r²SCAN ground state, with core levels and field gradients, in VASP, 2 runs (167 to 168 atoms): 502 to 1,021 s each on 16 vCPUs (AMD EPYC, Intel Xeon).", "r²SCAN single point with a core hole, and its absorption at that density, in VASP, 2 runs (167 to 168 atoms): 2,464 to 2,528 s each on 16 vCPUs (AMD EPYC, Intel Xeon).", "r²SCAN single point with half a core hole, and its absorption at that density, in VASP, 2 runs (167 to 168 atoms): 2,021 to 2,083 s each on 16 vCPUs (AMD EPYC, Intel Xeon).", "LAK single point with a core hole, and its absorption at that density, in VASP, 2 runs (167 to 168 atoms): 1,705 to 2,127 s each on 16 vCPUs (AMD EPYC, Intel Xeon).", "LAK ground state, with core levels and field gradients, in VASP, 2 runs (167 to 168 atoms): 606 to 860 s each on 16 vCPUs (AMD EPYC)."]}